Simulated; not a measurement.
{"reaction": "PF2 → PF + F", "what": "Loss of F from phosphorus difluoride as a radical, in the gas", "about": "Each species is calculated as one uncharged molecule in vacuum, in its lowest form found, whatever its form in a real solid, liquid or vapour. Molecules are chosen to fill series, and some have never been made.", "series": ["Loss of F from MF2 as a radical, in the gas", "Loss of X from PX2 as a radical, in the gas", "Loss of F from PFₙ as a radical, in the gas"], "method": {"program": "The DFT code, in Gaussian basis sets, with all electrons and scalar relativity (X2C).", "structures": "Shapes, conformers and spins were searched with the learned potential OrbMol-v2. The lowest few of each spin were then relaxed in PBE0-D3(BJ), which also gave the harmonic vibrations. That used x2c-TZVPPall on C and H, and the energies' basis on other atoms.", "energies": "Single points on those structures, each with a search for lower electronic states, in x2c-TZVPPall (quadruple zeta from K on) with added diffuse functions, and with no counterpoise correction. Open shells are unrestricted, and so is a singlet where that lowers it. Each species has the spin that is lowest in ωB97M-V, which is the main method. ωB97M(2) is a double hybrid.", "CCSD(T)": "On restricted Hartree–Fock orbitals, in x2c-TZVPPall, plus MP2's change on going to x2c-QZVPPall with added diffuse functions. Hf to Hg instead have cc-pwCVTZ-PP and cc-pwCVQZ-PP, with core potentials. The valence is correlated, with any shells just under it, and the rest is frozen. It isn't extrapolated to a complete basis.", "thermal_terms": "An ideal gas at 1 bar, of rigid rotors with PBE0-D3(BJ)'s unscaled harmonic vibrations. The entropy of modes under about 100 cm⁻¹ is damped by Grimme's formula. Only one conformer counts, so entropies and free energies of floppy molecules are rough. All the methods share these terms, and the spin–orbit shift.", "charges_and_bond_orders": "Intrinsic charges and spin populations come from the DFT code's own form of intrinsic atomic orbitals, and bond orders are Wiberg–Mayer indices in similar orbitals.", "spin_orbit_coupling": "Only degenerate radicals' first-order lowering is counted, from their PBE0 orbitals, or for a free atom from the DFT code's built-in PBE atom."}, "check_against_measurements": "On 36 measured main-group bond enthalpies (nearly all to H, halogens or alkyls, and none of them to Ga or In), ωB97M-V is off by a mean of 10 kJ/mol (3.1%), and passes the marks that were set beforehand. Its changes between like molecules are 18% off, and 40 of the 40 clear ones have the right sign. The other methods' mean errors are PBE0-D3(BJ) 4.7% on 39, r²SCAN-D4 5.4% on 39, ωB97M(2) 3.3%, CCSD(T) 3.3% on 38. Cases that the two ωB97M functionals were probably fitted to don't count for those.", "check_of_the_search": "Of 139 random reactions that were searched again, with 2.5 times the effort and other random starts, 0 of 263 species and 2 of 32 saddles came out over 4 kJ/mol lower. The largest fall in a barrier was 41 kJ/mol (13%). The reaction enthalpies moved by a mean of 0.1 kJ/mol (0.04%). That leaves out 1 whose repeat hadn't ended.", "products_less_reactants": {"enthalpy_at_298_K_kJ_per_mol": {"ωB97M-V": 505.5, "PBE0-D3(BJ)": 488.7, "r²SCAN-D4": 496.5, "ωB97M(2)": 494.6, "CCSD(T)": 490.3}, "agreement": "The 5 values agree on its sign. They span 17 kJ/mol, or 3% of ωB97M-V's.", "its_parts_kJ_per_mol": {"ωB97M-V electronic energy": 510.2, "spin–orbit shift": -1.7, "PBE0-D3(BJ) zero-point energy": -7.3, "heating to 298 K": 4.2}, "PBE0-D3(BJ)_entropy_at_298_K_J_per_mol_K": 121, "ωB97M-V_Gibbs_energy_at_1_bar_kJ_per_mol": {"298 K": 469, "500 K": 445, "700 K": 420}, "D3(BJ)_dispersion's_part_of_PBE0's_value_kJ_per_mol": 1.3}, "the_broken_bond_in_PBE0-D3(BJ)": {"ligand": "F", "distances_Å": {"P–F": 1.585}, "bond_order": 0.8, "relaxed_force_constant_N_per_m": 503, "ligand's_intrinsic_charge_e": -0.49, "ligand's_Bader_charge_e": -0.81, "electronic_energy_to_part_the_unrelaxed_fragments_kJ_per_mol": 493, "their_relaxation_afterwards_kJ_per_mol": {"the rest": 0, "the ligand": 0}}, "ceilings_on_the_rate": {"method": "A rough ceiling, as no path was searched: the equilibrium constant, times the rate at which the two products would rejoin if every collision of hard spheres 5 Å across did so, and at most kT/h. A barrier to rejoining, a change of spin or the need to line up makes the real rate lower, perhaps by powers of ten. It's the forward rate alone, in the high-pressure limit, so a small molecule at a reactor's pressure can be far slower, and a surface far faster. The rates aren't checked against measurements, and an error of 10 kJ/mol changes one 8-fold at 300 °C. The methods share their entropies, whose error can be tenfold too, and isn't in the spread.", "200 °C": {"log10_of_the_rate_per_s": {"ωB97M-V": -39.4, "PBE0-D3(BJ)": -37.6, "r²SCAN-D4": -38.4, "ωB97M(2)": -38.2, "CCSD(T)": -37.8}, "spread_across_methods_in_powers_of_ten": 1.9, "in_ωB97M-V": {"set_by": "the products' parting", "ΔH_kJ_per_mol": 507, "log10_of_the_prefactor_of_exp(−ΔH/RT)_per_s": 16.5}}, "300 °C": {"log10_of_the_rate_per_s": {"ωB97M-V": -29.7, "PBE0-D3(BJ)": -28.2, "r²SCAN-D4": -28.9, "ωB97M(2)": -28.7, "CCSD(T)": -28.3}, "spread_across_methods_in_powers_of_ten": 1.5, "in_ωB97M-V": {"set_by": "the products' parting", "ΔH_kJ_per_mol": 507, "log10_of_the_prefactor_of_exp(−ΔH/RT)_per_s": 16.5}}, "400 °C": {"log10_of_the_rate_per_s": {"ωB97M-V": -22.9, "PBE0-D3(BJ)": -21.6, "r²SCAN-D4": -22.2, "ωB97M(2)": -22.0, "CCSD(T)": -21.7}, "spread_across_methods_in_powers_of_ten": 1.3, "in_ωB97M-V": {"set_by": "the products' parting", "ΔH_kJ_per_mol": 508, "log10_of_the_prefactor_of_exp(−ΔH/RT)_per_s": 16.5}}}, "species": [{"species": "PF2", "name": "phosphorus difluoride", "formula": "F2P", "spin": "doublet", "⟨S²⟩_in_ωB97M-V": 0.753, "starts_relaxed": {"by the learned potential": 8, "by DFT, until clearly higher": 3}, "in_PBE0-D3(BJ)": {"bonds_to_the_centre": [{"ligand": "F", "count": 2, "distances_Å": {"P–F": 1.585}, "bond_order": 0.8, "relaxed_force_constant_N_per_m": 503, "ligand's_intrinsic_charge_e": -0.49}], "angles_degrees": {"F–P–F": [99]}, "centre's_charge_e": {"intrinsic": 0.98, "Bader": 1.62}, "centre's_intrinsic_spin_population": 0.88, "dipole_moment_D": 0.95, "highest_filled_level_eV": -6.46, "orbital_gap_eV": 3.99, "zero_point_energy_kJ_per_mol": 12.4, "entropy_at_298_K_J_per_mol_K": 263, "strongest_harmonic_infrared_bands_[cm⁻¹,km/mol]": [[360, 7], [846, 180], [863, 125]], "atoms_Å": "P 0.000 0.000 0.000; F -0.157 0.325 1.544; F 1.241 -0.982 0.087"}}, {"species": "PF", "name": "phosphorus monofluoride", "formula": "FP", "spin": "triplet", "⟨S²⟩_in_ωB97M-V": 2.003, "spins_tried": ["singlet", "triplet"], "starts_relaxed": {"by the learned potential": 18, "by DFT, until clearly higher": 2}, "in_PBE0-D3(BJ)": {"bonds_to_the_centre": [{"ligand": "F", "count": 1, "distances_Å": {"P–F": 1.595}, "bond_order": 0.88, "relaxed_force_constant_N_per_m": 502, "ligand's_intrinsic_charge_e": -0.47}], "centre's_charge_e": {"intrinsic": 0.47, "Bader": 0.8}, "centre's_intrinsic_spin_population": 1.87, "dipole_moment_D": 0.76, "highest_filled_level_eV": -6.95, "orbital_gap_eV": 4.37, "zero_point_energy_kJ_per_mol": 5.1, "entropy_at_298_K_J_per_mol_K": 225, "strongest_harmonic_infrared_bands_[cm⁻¹,km/mol]": [[851, 133]], "atoms_Å": "P 0.000 0.000 0.000; F -1.450 -0.470 0.471"}}, {"species": "F", "name": "fluorine atom", "formula": "F", "smiles": "[F]", "spin": "doublet", "⟨S²⟩_in_ωB97M-V": 0.752}], "run_times": ["search over shapes, conformers and spins, with the learned potential OrbMol-v2, 2 runs (2 to 3 atoms): 7 to 13 s each on 4 vCPUs (AMD EPYC).", "PBE0-D3(BJ) relaxations and vibrations, in the DFT code, 3 runs (1 to 3 atoms): 4 to 37 s each on 4 vCPUs (AMD EPYC).", "single points in four functionals, with PBE0's charges and bond orders, in the DFT code, 3 runs (1 to 3 atoms): 3 to 16 s each on 4 vCPUs (AMD EPYC).", "CCSD(T) in a triple-zeta basis, and MP2 in a quadruple-zeta one, in the DFT code, 3 runs (1 to 3 atoms): 4 to 9 s each on 4 vCPUs (AMD EPYC).", "PBE0-D3(BJ) single points of the two unrelaxed fragments, in the DFT code (2 atoms): 4 s on 4 vCPUs (AMD EPYC)."]}